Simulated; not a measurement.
{"formula": "NpI3", "space_group": "Cmcm", "property": "phonon spectrum", "method": {"name": "harmonic phonons by finite displacements in r²SCAN+rVV10", "program": "The DFT code for the forces and phonopy 4.13 for the interpolation, with our own scripts for the force constants and sums", "known_error": "In our tests of r²SCAN on magnetic insulators, mostly with a U, the highest optical frequency at Γ, without any longitudinal shift, was typically 1% from the measured one and at worst 35% (17 crystals), and the entropy, which lacks the spins' part, up to 22% too low (4)."}, "notes": ["The force constants are from frozen waves at 6 distinct wavevectors, on a superlattice that is at least 8 Å across.", "Its magnetic state has less symmetry than its space group, as has any distortion that comes with it, which can split modes, and where it makes two kinds of one named point, the softer is listed.", "The LO–TO splitting is from Born charges and ε∞ found by perturbation theory with PBEsol+U, on the crystal as relaxed in PBEsol+U, with a U of 4 eV on Np, so the longitudinal modes and the highest frequency are less sure than the rest.", "The optical frequencies at Γ are without the shift of the longitudinal modes.", "The sums over the modes are given whether or not the crystal survives to each temperature, and leave out anharmonicity, thermal expansion and the spins' part.", "An instability between the calculated wavevectors could be missed, as could a weak one to a uniform strain.", "The Debye temperature is that of a Debye spectrum with the same mean frequency, and can lie far from the usual one, which rests on the sound waves.", "The dispersion's lines are in the reciprocal axes of the conventional cell, and run from Γ up to the wave that doubles the primitive cell. A point with * is interpolated, which is least sure for the lowest branches, and can make a real mode imaginary. At ζ = 0 the longitudinal modes have their shift for that direction. On a superlattice under 10 Å across, a low mode with * can be off by half or more, as one was in our test of HfVGe. The moments make some equivalent directions unlike. Each line is only one of those, and its indices don't say which.", "Wavevectors q are in the reciprocal axes of the conventional cell. After ≡ comes the shortest equivalent one.", "The vibrations are calculated without spin–orbit coupling, which can shift them with such heavy atoms.", "We haven't tested the vibrations of any compound of Np, Pu, Am or Cm against measurement.", "The remaining notes are on the crystal's structure and ground state.", "A partly filled 5f shell has several states in r²SCAN, and a calculation can end in one that is up to 0.1 eV per atom above the lowest, with another gap and another ranking of the magnetic orders.", "The ground state's moments on neptunium are the spins alone, without the orbital moments that spin–orbit coupling brings. The real moments on neptunium, and their order, may be quite different, or they may vanish.", "r²SCAN puts the filled 5f levels of neptunium too high and the empty ones too low, so the real gap may be much wider than r²SCAN's, as it was by 1.5 to 2 eV in our tests of three dioxides.", "With spin–orbit coupling a gap in r²SCAN+rVV10 is usually too narrow, so it needn't be nearer the real one than the gap without.", "r²SCAN+rVV10 can choose the wrong magnetic order, or give one to a crystal that really has none."], "caution": "Some of these results are doubtful; see the notes after them.", "structure": {"cell": {"a": 4.316, "b": 14.059, "c": 9.961}, "sites": [["Np", "4c", 0, 0.2406, 0.25], ["I", "4c", 0, 0.5789, 0.25], ["I", "8f", 0, 0.146, 0.5659]], "relaxed_in": "r²SCAN+rVV10", "starting_structure": "a calculated one from the Materials Project"}, "values": {"has_imaginary_modes": false, "highest_frequency_cm-1": 140, "optical_frequencies_at_gamma_cm-1": [40, 46, 47, 55, 66, 66, 70, 80, 83, 86, 88, 89, 93, 103, 103, 108, 113, 118, 122, 127, 130], "highest_longitudinal_frequency_at_gamma_cm-1": 138, "frequencies_at_zone_boundary_cm-1": {"q = (1, 0, 0) ≡ (0, 1, 0)": [15, 19, 31, 42, 46, 48, 54, 66, 66, 67, 77, 79, 86, 86, 86, 93, 99, 105, 109, 116, 117, 124, 130, 140], "q = (0, 0, 1/2)": [20, 20, 29, 29, 44, 48, 62, 63, 74, 74, 75, 77, 85, 86, 98, 98, 100, 100, 114, 115, 124, 126, 128, 130], "q = (1, 0, 1/2) ≡ (0, 1, 1/2)": [29, 29, 33, 34, 44, 49, 61, 62, 70, 70, 74, 77, 82, 83, 95, 97, 100, 102, 110, 110, 124, 126, 134, 134], "q = (1/2, 1/2, 1/2)": [42, 42, 51, 51, 59, 59, 65, 66, 68, 68, 84, 84, 87, 88, 98, 98, 104, 104, 112, 113, 114, 115, 128, 128], "q = (1/2, 1/2, 0)": [42, 44, 46, 50, 59, 61, 67, 67, 69, 69, 85, 88, 89, 91, 94, 95, 103, 103, 103, 106, 118, 118, 129, 130]}, "dispersion_cm-1": {"(ζ, 0, 0)": {"ζ = 0": [0, 0, 0, 40, 46, 47, 55, 66, 66, 70, 80, 83, 86, 89, 90, 103, 103, 108, 113, 118, 122, 127, 128, 130], "ζ = 1/4*": [27, 34, 44, 51, 53, 54, 59, 61, 66, 72, 82, 83, 87, 90, 96, 100, 102, 107, 109, 113, 120, 123, 123, 133], "ζ = 1/2*": [42, 45, 46, 50, 59, 60, 66, 68, 68, 71, 86, 87, 89, 91, 93, 95, 102, 104, 104, 105, 116, 119, 129, 130], "ζ = 3/4*": [32, 36, 41, 54, 54, 55, 58, 59, 63, 69, 83, 86, 90, 93, 97, 99, 103, 104, 107, 112, 121, 121, 124, 126], "ζ = 1": [15, 19, 31, 42, 46, 48, 54, 66, 66, 67, 77, 79, 86, 86, 86, 93, 99, 105, 109, 116, 117, 124, 130, 140]}, "(0, ζ, 0)": {"ζ = 0": [0, 0, 0, 40, 46, 47, 55, 66, 66, 70, 80, 83, 86, 88, 89, 93, 103, 103, 108, 113, 118, 122, 127, 138], "ζ = 1/4*": [6, 7, 11, 41, 46, 47, 55, 65, 66, 70, 80, 84, 86, 88, 88, 93, 103, 103, 108, 114, 118, 122, 127, 138], "ζ = 1/2*": [10, 13, 21, 41, 46, 48, 55, 65, 66, 69, 78, 84, 84, 86, 87, 93, 101, 104, 109, 115, 117, 123, 128, 139], "ζ = 3/4*": [14, 18, 28, 42, 46, 48, 54, 66, 66, 68, 77, 81, 85, 86, 86, 93, 100, 105, 109, 116, 117, 124, 129, 140], "ζ = 1": [15, 19, 31, 42, 46, 48, 54, 66, 66, 67, 77, 79, 86, 86, 86, 93, 99, 105, 109, 116, 117, 124, 130, 140]}, "(0, 0, ζ)": {"ζ = 0": [0, 0, 0, 40, 46, 47, 58, 66, 70, 74, 80, 83, 86, 88, 89, 93, 103, 103, 113, 118, 120, 125, 127, 130], "ζ = 1/8*": [4, 8, 12, 38, 45, 48, 60, 67, 68, 74, 81, 82, 84, 89, 90, 93, 103, 103, 113, 118, 121, 125, 128, 129], "ζ = 1/4*": [9, 15, 23, 34, 41, 50, 64, 64, 69, 72, 80, 82, 82, 88, 93, 95, 102, 103, 113, 117, 122, 126, 128, 129], "ζ = 3/8*": [14, 22, 25, 36, 37, 52, 60, 66, 71, 72, 77, 79, 84, 87, 96, 97, 101, 101, 114, 116, 123, 126, 128, 129], "ζ = 1/2": [20, 20, 29, 29, 44, 48, 62, 63, 74, 74, 75, 77, 85, 86, 98, 98, 100, 100, 114, 115, 124, 126, 128, 130]}}, "density_of_states": {"bin_width_cm-1": 10, "percent_of_modes": [0, 1, 3, 5, 8, 8, 14, 4, 12, 12, 10, 10, 10, 2]}, "mean_frequency_cm-1": 82, "mean_frequency_by_element_cm-1": {"Np": 76, "I": 85}, "debye_temperature_of_the_mean_frequency_K": 158, "widest_gap_cm-1": 0, "zero_point_energy_meV_per_atom": 15.3, "vibrational_free_energy_meV_per_atom": {"50 K": 13, "100 K": 4, "200 K": -31, "298 K": -77, "600 K": -264, "1000 K": -573}, "vibrational_entropy_J_per_K_mol_atoms": {"50 K": 11.0, "100 K": 24.4, "200 K": 40.5, "298 K": 50.2, "600 K": 67.6, "1000 K": 80.3}, "isochoric_heat_capacity_J_per_K_mol_atoms": {"50 K": 15.9, "100 K": 22.0, "200 K": 24.1, "298 K": 24.6, "600 K": 24.9, "1000 K": 24.9}, "isochoric_specific_heat_at_298_K_J_per_g_K": 0.159, "mean_on_site_force_constant_N_per_m": {"Np": 97, "I": 59}, "rms_displacement_along_one_axis_at_298_K_Å": {"Np": 0.116, "I": 0.124}, "rms_displacement_along_one_axis_at_0_K_Å": {"Np": 0.035, "I": 0.043}, "rms_displacement_by_axis_at_298_K_Å": {"Np": {"a": 0.098, "b": 0.131, "c": 0.116}, "I": {"a": 0.119, "b": 0.129, "c": 0.124}}}, "ground_state": {"method": "r²SCAN+rVV10", "program": "dft", "energy_above_hull_meV_per_atom": 0, "magnetic_order": "antiferromagnetic"}, "notes_on_the_results": {"notes": ["The zone's boundary is listed only where a wave doubles the cell. The softest mode there has 57% of its kinetic energy on I and 43% on Np, and moves the atoms mostly along c.", "The spectrum has no gap wider than 6 cm⁻¹.", "The displacements are rough, since they rest on long waves that slide layers, chains or molecules past one another.", "The forces are those of its calculated antiferromagnetic order at 0 K.", "The remaining notes are on the crystal's structure and ground state.", "In its magnetic order, a distortion strains the crystal by up to 0.2% and shifts atoms by up to 0.01 Å, which is averaged out in the structure that is given.", "The ground state's band edges weren't searched for again with spin–orbit coupling, so its gap with that may be too wide."]}, "run_times": {"this_property": ["r²SCAN+rVV10 single point, 65 runs (spin-polarised): from 3.8 min (16 atoms, 48 k-points) to 24 min (32 atoms, 24 k-points) on 16 vCPUs (AMD EPYC), summing to 16 h.", "PBEsol+U single point, 4 runs (16 atoms, spin-polarised): from 15 s (12 k-points, light settings) to 73 s (24 k-points) on 4 vCPUs (AMD EPYC), summing to 2.4 min.", "PBEsol+U single point (16 atoms, 24 k-points, spin-polarised): 2.2 min on 16 vCPUs (AMD EPYC).", "PBEsol+U search for the lowest filling of the orbitals, 2 runs (16 atoms, 12 k-points, spin-polarised, light settings): 45 s to 4.3 min each on 4 vCPUs (AMD EPYC).", "PBEsol+U relaxation, 2 runs (16 atoms, spin-polarised): 92 s (80 k-points, 2 steps) and 2.9 min (24 k-points, 11 steps) on 16 vCPUs (AMD EPYC).", "PBEsol+U single point with band energies, 3 runs (16 atoms, 80 k-points, spin-polarised): from 34 s (bands at 11 k-points) to 59 s (bands at 63 k-points) on 16 vCPUs (AMD EPYC), summing to 2.3 min.", "PBEsol+U DFPT permittivity and Born charges with their ground state (16 atoms, 40 k-points, 192-point k-mesh for the field's response in a reduced basis, spin-polarised): 14 min on 32 vCPUs (Intel Xeon).", "phonopy, phonon spectrum and thermal properties from given force constants (8 atoms): 3 s on 4 vCPUs (AMD EPYC).", "phonopy, phonon density of states from given force constants (8 atoms): 2 s on 4 vCPUs (AMD EPYC).", "phonopy, phonon dispersion from given force constants (8 atoms): 2 s on 4 vCPUs (AMD EPYC).", "Together these used 269 vCPU-hours."]}}